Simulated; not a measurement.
{"formula": "Bi3TeS2", "space_group": "P-3m1", "property": "orbital make-up of the electronic states", "method": {"name": "r²SCAN+rVV10, with Löwdin's projections of the states", "program": "our DFT code", "known_error": "In our tests on 61 crystals, our DFT code and VASP agreed within 0.05 eV on a centre and 1 point on a share nine times in ten, but another choice of orbitals often changes a share by 10 to 60% of itself, and typically moves a centre by 0.1 eV, or by 0.3 for an early metal's d and 0.7 for a metal's p."}, "notes": ["Our DFT code projects the states on free atoms' orbitals, made orthogonal by Löwdin's method, and our own script averages over energy, so counts and shares are approximate.", "A shell's centre is the mean energy of the middle 80% of its filled states, over all its element's atoms, and its marks are the means around their 10% and 90% points. Its count includes its share of the bonds, so a formally empty shell has one too.", "Energies are from the Fermi level, and states are counted down to −17 eV. A shell may have gaps between its marks, so its centre is a mean and needn't be a level. Weight in a distant band can pull a mark far out, and the centre too.", "Densities of states are of both spins, and are converged to about 5%, except beside narrow peaks and in dips. Those at the Fermi level are averaged over about 0.1 eV, so beside a steep edge they take in its tail.", "The rest of the states lies in shells that aren't named, such as most elements' outer s, or in no orbital, as between the atoms.", "These states are calculated without spin–orbit coupling, which would split Bi 6p and Te 5p.", "The remaining notes are on the crystal's structure and ground state.", "The ground state's two gaps alone don't show whether spin–orbit coupling has inverted the bands."], "caution": "The crystal's structure or ground state is in some doubt; see the notes after the results.", "structure": {"cell": {"a": 4.193, "c": 23.684}, "sites": [["Bi", "2c", 0, 0, 0.1115], ["Bi", "2d", "1/3", "2/3", 0.2606], ["Bi", "2d", "1/3", "2/3", 0.5372], ["Te", "2c", 0, 0, 0.3375], ["S", "2d", "1/3", "2/3", 0.0561], ["S", "2d", "1/3", "2/3", 0.8127]], "relaxed_in": "r²SCAN+rVV10", "starting_structure": "a calculated one, made by putting other elements into a structure from the Materials Project or the Crystallography Open Database and relaxing it with the learned potential PET-OMat"}, "values": {"filled_shells": {"Bi 6s": {"electrons_per_atom": 1.9, "centre_eV": -11.09, "lower_mark_eV": -13.9, "upper_mark_eV": -5.3}, "Bi 6p": {"electrons_per_atom": 2.6, "centre_eV": null, "lower_mark_eV": null, "upper_mark_eV": -1.2}, "Te 5s": {"electrons_per_atom": 1.9, "centre_eV": -11.51, "lower_mark_eV": -13.2, "upper_mark_eV": -8.1}, "Te 5p": {"electrons_per_atom": 4.3, "centre_eV": -3.06, "lower_mark_eV": -5.8, "upper_mark_eV": -1.6}, "S 3p": {"electrons_per_atom": 4.7, "centre_eV": -3.46, "lower_mark_eV": -6.1, "upper_mark_eV": -1.7}}, "states_at_the_fermi_level_per_eV_per_atom": 0.041, "mean_states_per_eV_per_atom_in_ranges_from_the_fermi_level": {"−1.5 to 0 eV": 0.2, "−0.3 to 0 eV": 0.062, "0 to 0.3 eV": 0.072, "0 to 1.5 eV": 0.44}, "shares_at_the_fermi_level_percent": {"Bi 6p": 76, "Te 5p": 10, "S 3p": 3, "Bi 6s": 2, "Te 5s": 1, "the rest": 8}, "states_at_the_fermi_level_per_eV_per_atom_of_its_element": {"Bi 6s": 0.002, "Bi 6p": 0.062, "Te 5s": 0.002, "Te 5p": 0.024, "S 3p": 0.004}}, "ground_state": {"method": "r²SCAN+rVV10", "program": "our DFT code", "energy_above_hull_meV_per_atom": 36, "magnetic_order": "none"}, "notes_on_the_results": {"notes": ["Part of Bi 6p lies far down, among the s bands, which pull its lower mark down to −10.1 eV, and can pull its centre too, which comes out at −3.87 eV, so neither is given as a value.", "Within 1.5 eV of the Fermi level the density of states, per eV and atom and averaged over about 0.1 eV, is highest (0.94) at +1.15 eV. Within 1.5 eV of the Fermi level it is lowest (0.040) at −0.05 eV.", "The remaining notes are on the crystal's structure and ground state.", "The ground state's bands, in r²SCAN+rVV10, touch or overlap only slightly, and that functional can close a real gap."]}, "run_times": {"this_property": ["Our DFT code, r²SCAN+rVV10 single point with density of states (12 atoms, 300 k-points, 972-point k-mesh for the density of states): 26 s on 16 vCPUs (AMD EPYC)."]}}